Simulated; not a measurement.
{"formula": "KLiMnSe2", "space_group": "I-4m2", "property": "relaxed structure and formation energy", "method": {"name": "r²SCAN", "program": "dft", "known_error": "On compounds other than oxides and halides in our tests, it missed measured formation enthalpies by 0.06 eV per atom and volumes by 1.6% on average. Its competing phases and elements may have used any of our builds. Put on one zero, their energies agreed within 0.13 meV per atom in nine of ten, but about one magnetic run in fifty ended in another state."}, "notes": ["A learned potential took the relaxation's first steps, and DFT finished it. No distortion of lower symmetry was looked for, except any that an order of spins or orbitals brings, so the crystal may be unstable against one.", "The hull is built from a list of measured and predicted phases of these elements, in the same method. Most of those were relaxed by a learned potential and then loosely by DFT, which in a few left the potential's cell as it was.", "In our tests the cohesive energies of 22 transition metals missed by 0.4 eV per atom on average, and a compound carries its elements' errors in proportion.", "Our list of phases has no other structure of this formula, so none was compared.", "Its gap is called direct or indirect in the zone of the magnetic cell, which is twice as large as the crystal's primitive cell and folds its bands.", "r²SCAN can choose the wrong magnetic order, or give one to a crystal that really has none."], "caution": "Some of these results are doubtful; see the notes after them.", "structure": {"cell": {"a": 4.188, "c": 13.765}, "sites": [["K", "2a", 0, 0, 0], ["Li", "2c", 0, 0.5, 0.25], ["Mn", "2d", 0, 0.5, 0.75], ["Se", "4e", 0, 0, 0.3547]], "relaxed_in": "r²SCAN", "before_relaxation": {"source": "a calculated one, made by putting other elements into a structure from the Materials Project or the Crystallography Open Database and relaxing it with the learned potential PET-OMat", "space_group": "I-4m2", "cell": {"a": 4.242, "c": 13.85}, "sites": [["K", "2a", 0, 0, 0], ["Li", "2c", 0, 0.5, 0.25], ["Mn", "2d", 0, 0.5, 0.75], ["Se", "4e", 0, 0, 0.354]]}}, "values": {"formation_energy_eV_per_atom": -1.302, "energy_above_hull_meV_per_atom": 0, "cohesive_energy_eV_per_atom": 3.44, "band_gap_eV": 2.28, "gap_is_direct": false, "least_direct_gap_eV": 2.6, "density_g_per_cm3": 3.56, "volume_Å3_per_atom": 24.14, "magnetic_order": "antiferromagnetic", "kind_of_order_is_decided_in_this_method": true, "net_moment_μB_per_formula_unit": 0.0, "dimensions_of_bonding": 3, "is_polar": false, "nearest_neighbours_Å": {"Li–Se": 2.54, "Mn–Se": 2.54, "K–Se": 3.57}, "neighbours": {"K": "8 Se at 3.57 Å [KSe₈ cube]", "Li": "4 Se at 2.54 Å and 4 Mn at 2.96 Å [LiSe₄ tetrahedron]", "Mn": "4 Se at 2.54 Å and 4 Li at 2.96 Å [MnSe₄ tetrahedron]", "Se": "2 Li at 2.54 Å, 2 Mn at 2.54 Å and 4 K at 3.57 Å"}, "lowest_mixture_of_other_formulas": [{"formula": "K2Mn3Se4", "space_group": "Ibam", "share_of_atoms": 0.45, "formation_energy_eV_per_atom": -1.195, "structure_is_by_analogy": true}, {"formula": "Li2Se", "space_group": "Fm-3m", "share_of_atoms": 0.3, "formation_energy_eV_per_atom": -1.429, "structure_is_from": "the Materials Project"}, {"formula": "K2MnSe2", "space_group": "Ibam", "share_of_atoms": 0.25, "formation_energy_eV_per_atom": -1.298, "structure_is_from": "the Materials Project"}], "energy_above_that_mixture_meV_per_atom": -11}, "notes_on_the_results": {"notes": ["Through its 4 Se, Li shares edges with 4 Mn, and corners with 4 Li (Li–Se–Li 111°). Through its 4 Se, Mn shares edges with 4 Li, and corners with 4 Mn (Mn–Se–Mn 111°). That count leaves out K.", "The formation energy is relative to bcc K, bcc Li, antiferromagnetic δ-Mn (lower in r²SCAN than its usual form) and trigonal Se.", "The relaxed crystal is itself among the listed phases, one built by analogy with a form of KLiMnS₂.", "Without a U, the gap in r²SCAN of a compound with moments on an open d shell can be several times too narrow."]}, "run_times": {"relaxation_and_ground_state": ["The learned potential PET-OMat, first guess at the structure, which DFT may not use (5 atoms): 7 s on 4 vCPUs (AMD EPYC).", "r²SCAN single point, 9 runs (spin-polarised): from 3 s (5 atoms, 72 k-points) to 14 s (10 atoms, 160 k-points) on 4 vCPUs, summing to 60 s.", "r²SCAN relaxation, 2 runs (spin-polarised, 5 steps): 10 s (5 atoms, 72 k-points) and 27 s (10 atoms, 36 k-points) on 4 vCPUs.", "r²SCAN single point with band energies, 2 runs (10 atoms, 160 k-points, spin-polarised): 7 s (bands at 22 k-points) and 13 s (bands at 63 k-points) on 16 vCPUs (AMD EPYC).", "r²SCAN single point with band energies (10 atoms, 160 k-points, bands at 7 k-points, spin-polarised): 14 s on 4 vCPUs (AMD EPYC).", "Together these used 13 vCPU-minutes."]}}